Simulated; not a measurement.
{"formula": "Ti2Pd2Zn", "space_group": "P4/mbm", "property": "relaxed structure and formation energy", "method": {"name": "r²SCAN", "program": "dft", "known_error": "On alloys and other crystals with few anions or none in our tests, it missed measured formation enthalpies by 0.05 eV per atom and volumes by 1.5% on average. Its competing phases and elements may have used any of our builds. Put on one zero, their energies agreed within 0.13 meV per atom in nine of ten, but about one magnetic run in fifty ended in another state."}, "notes": ["A learned potential took the relaxation's first steps, and DFT finished it. No distortion of lower symmetry was looked for, except any that an order of spins or orbitals brings, so the crystal may be unstable against one.", "The hull is built from a list of measured and predicted phases of these elements, in the same method. Most of those were relaxed by a learned potential and then loosely by DFT, which in a few left the potential's cell as it was.", "In our tests the cohesive energies of 22 transition metals missed by 0.4 eV per atom on average, and a compound carries its elements' errors in proportion.", "The states at the Fermi level are averaged over about 0.1 eV.", "The formation energy is relative to ω-Ti (lower in r²SCAN than its usual form), fcc Pd (ferromagnetic in r²SCAN, unlike the real metal; the moments lower that metal by about 10 meV per Pd atom) and hcp Zn.", "Our list of phases has no other structure of this formula, so none was compared."], "structure": {"cell": {"a": 7.219, "c": 3.063}, "sites": [["Ti", "4g", 0.1701, 0.6701, 0], ["Pd", "4h", 0.3683, 0.8683, 0.5], ["Zn", "2b", 0, 0, 0.5]], "relaxed_in": "r²SCAN", "before_relaxation": {"source": "a calculated one from the Alexandria database", "space_group": "P4/mbm", "cell": {"a": 7.27, "c": 3.086}, "sites": [["Ti", "4g", 0.1698, 0.6698, 0], ["Pd", "4h", 0.3682, 0.8682, 0.5], ["Zn", "2b", 0, 0, 0.5]]}}, "values": {"formation_energy_eV_per_atom": -0.434, "energy_above_hull_meV_per_atom": 112, "cohesive_energy_eV_per_atom": 4.24, "band_gap_eV": 0.0, "states_at_fermi_level_per_eV_per_atom": 0.52, "unenhanced_sommerfeld_coefficient_mJ_per_K2_per_mol_of_atoms": 1.24, "density_g_per_cm3": 7.78, "volume_Å3_per_atom": 15.96, "magnetic_order": "none", "dimensions_of_bonding": 3, "is_polar": false, "nearest_neighbours_Å": {"Ti–Pd": 2.54, "Pd–Zn": 2.82}, "neighbours": {"Ti": "6 Pd (2 at 2.54 and 4 at 2.68 Å), 2 Ti at 3.06 Å and 4 Zn at 3.09 Å", "Pd": "6 Ti (2 at 2.54 and 4 at 2.68 Å), 3 Pd (1 at 2.69 and 2 at 3.06 Å) and 2 Zn at 2.82 Å", "Zn": "4 Pd at 2.82 Å, 2 Zn at 3.06 Å and 8 Ti at 3.09 Å"}, "lowest_mixture_of_other_formulas": [{"formula": "TiPdZn", "space_group": "P6_3/mmc", "share_of_atoms": 0.4, "formation_energy_eV_per_atom": -0.524, "structure_is_by_analogy": true}, {"formula": "Ti2Pd3Zn", "space_group": "P4mm", "share_of_atoms": 0.4, "formation_energy_eV_per_atom": -0.617, "structure_is_by_analogy": true}, {"formula": "Ti2Pd", "space_group": "I4/mmm", "share_of_atoms": 0.2, "formation_energy_eV_per_atom": -0.453, "structure_is_from": "the Materials Project"}], "energy_above_that_mixture_meV_per_atom": 112}, "notes_on_the_results": {"notes": ["No lower state came from starting with parallel or opposed spins."]}, "run_times": {"relaxation_and_ground_state": ["The learned potential PET-MAD, first guess at the structure, which DFT may not use (10 atoms): 13 s on 4 vCPUs (AMD EPYC).", "r²SCAN single point, 10 runs: from 9 s (10 atoms, 192 k-points, light settings) to 26 s (10 atoms, 192 k-points, spin-polarised, light settings) on 4 vCPUs, summing to 2.8 min.", "r²SCAN single point (20 atoms, 96 k-points, spin-polarised, light settings): 19 s on 16 vCPUs (Intel Xeon).", "r²SCAN relaxation (10 atoms, 224 k-points, 6 steps): 25 s on 4 vCPUs (Intel Xeon).", "r²SCAN relaxation (10 atoms, 550 k-points, 4 steps): 10 s on 16 vCPUs (Intel Xeon).", "r²SCAN single point with band energies (10 atoms, 288 k-points, bands at 158 k-points): 10 s on 16 vCPUs (Intel Xeon).", "Together these used 24 vCPU-minutes."]}}